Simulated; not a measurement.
{"formula": "BaSrMgSi2O7", "space_group": "P2_1", "property": "point defect", "of": {"defect": "Si vacancy", "site": ["Si", "2a", 0.4446, 0.4708, 0.6016]}, "method": {"name": "HSE06 supercell at one k-point, with the atoms held where r²SCAN left them after a search in PBEsol, and corrected for its size", "program": "VASP 6.6.1, with our DFT code for the band gap and the permittivities, and pydefect 0.10.1 for the correction"}, "notes": ["Only the nearest neighbours are listed, so longer bonds may be left out.", "The remaining notes are on the crystal's structure and ground state.", "The gap in r²SCAN is typically 20 to 30% too narrow, by our tests."], "caution": "Some of these results are doubtful; see the notes after them.", "structure": {"cell": {"a": 5.275, "b": 8.122, "c": 8.126, "beta": 90.91}, "sites": [["Ba", "2a", 0.0131, 0, 0.0881], ["Sr", "2a", 0.0042, 0.6662, 0.4162], ["Mg", "2a", 0.4979, 0.8335, 0.747], ["Si", "2a", 0.4446, 0.4708, 0.6016], ["Si", "2a", 0.4562, 0.1952, 0.8767], ["O", "2a", 0.2397, 0.6911, 0.1273], ["O", "2a", 0.2513, 0.9727, 0.4045], ["O", "2a", 0.2953, 0.4111, 0.4347], ["O", "2a", 0.3109, 0.0274, 0.8189], ["O", "2a", 0.3122, 0.642, 0.6613], ["O", "2a", 0.3357, 0.2551, 0.0503], ["O", "2a", 0.3492, 0.3333, 0.7404]], "relaxed_in": "r²SCAN", "starting_structure": "a calculated one from the Materials Project"}, "values": {"host_band_gap_eV": 6.3, "stable_charges": [2, 1, 0, -1, -2, -4], "transition_levels": [{"charges": "+2/+1", "above_valence_band_eV": 1.03, "below_conduction_band_eV": 5.27}, {"charges": "+1/0", "above_valence_band_eV": 2.0, "below_conduction_band_eV": 4.3}, {"charges": "0/-1", "above_valence_band_eV": 2.94, "below_conduction_band_eV": 3.36}, {"charges": "-1/-2", "above_valence_band_eV": 3.53, "below_conduction_band_eV": 2.77}, {"charges": "-2/-4", "above_valence_band_eV": null, "below_conduction_band_eV": null}]}, "ground_state": {"method": "r²SCAN", "program": "our DFT code", "energy_above_hull_meV_per_atom": 1, "magnetic_order": "none"}, "notes_on_the_results": {"notes": ["Charges from +4 to −4 were calculated, in a supercell of 48 atoms whose images lie 9.6 Å apart. There, at one mean-value k-point, away from Γ, VASP relaxed 75 defect structures with PBEsol, and then, with r²SCAN, the best at each charge that the defect held. A relaxation stops, often at its first step in the second functional, once it is predicted to gain under 4 meV more in the first or 8 meV in the second, and that gain is counted. One that runs out of steps may have up to 50 meV left. The size correction (after Kumagai and Oba) uses a static permittivity of 7.1 to 8.4 by axis. Of two sites it is on the one that is lowest at a charge of −4, by 0.07 eV in PBEsol. Its other charges were started only there, and on another site its levels may differ.", "VASP then ran HSE06 on eight of the defect's structures and on the perfect cell, with the atoms held. Those are the states that were stable in r²SCAN or might become so, and the hybrid hasn't tested any other charge. The valence-band top is the perfect cell's highest level, moved by r²SCAN's step from its k-point to the true top, and the gap of 6.3 eV is HSE06's by our DFT code.", "A hybrid can put a charge's structures and spins in another order than r²SCAN does, and tends to favour bonds between anions. So any other one that r²SCAN had relaxed was to be repeated too, if by r²SCAN's differences of energy it would come within 0.2 eV of being stable in HSE06, within 0.5 eV at a charge that HSE06 hadn't yet run, or within 0.8 eV where it has more such bonds than r²SCAN's choice. That added three runs, at a charge of +2 and 0, but none of them changes the stable states.", "As the Fermi level rises through the gap, the defect's charge goes from +2 to +1, then 0, then −1, then −2, then −4. (+2/+1) lies 1.03 eV above the valence-band top and 5.27 eV below the conduction-band bottom. (+1/0) lies 2.00 eV above the valence-band top and 4.30 eV below the conduction-band bottom. (0/−1) lies 2.94 eV above the valence-band top and 3.36 eV below the conduction-band bottom. (−1/−2) lies 3.53 eV above the valence-band top and 2.77 eV below the conduction-band bottom.", "At a charge of −4, its 4 nearest O (at first 1.61 to 1.67 Å away) move by 0.1 to 0.9 Å outwards. At a charge of −2, one O atom nearby moves 1.3 Å, and then has 1 O at 1.53 Å, while one other O atom moves 1.2 Å away from the site. At a charge of −1, with one unpaired electron and 95% of the atoms' spin on two O, one O atom nearby moves 2.1 Å, into the empty site, and then has 1 O at 1.37 Å, while one other O atom moves 1.4 Å away from the site. At a charge of 0, one O atom nearby moves 2.0 Å, into the empty site, and then has 2 O at 1.48 Å. At a charge of +1, with one unpaired electron and 96% of the atoms' spin on three O, one O atom nearby moves 1.7 Å, into the empty site, and then has 2 O at 1.36 to 1.39 Å.", "At a charge of +1, HSE06 leaves a force of 1.6 eV/Å, net of any in the perfect cell, on an atom, so that state might gain up to some tenths of an eV by relaxing.", "At a charge of −2 at least one starting structure didn't settle, or rearranged the whole cell, and is left out. At a charge of −2 or above, the vacancy's holes can bond the anions around it in many ways. So further starting structures brought those anions together, or moved one towards the empty site. The most promising new structures, if any, were also relaxed in r²SCAN, and count where it finds them clearly lower. A still lower one isn't ruled out.", "In the study in r²SCAN, the last hole at a charge of +2 is bound hardly more deeply, if at all, than one that traps itself in the perfect crystal, which gains 0.84 eV with its self-interaction avoided. So it may belong or pass to the host, and that charge may not be stable. HSE06 often makes so wide a gap too narrow, by a few tenths of an eV or, in the widest, by over 2 eV, so levels may lie further from one edge or both than is given, and one just inside the true gap may be missed.", "Separate calculations, on this crystal or similar ones, suggest that, at a charge of −2, −3 or −4, the vacancy may have a lower structure than this search found, in which an atom of another element has left its own site for the empty one. So the values that this is estimated to change most aren't given, and others may be off by some tenths of an eV. The other values and notes are for the structures that were found, which may persist behind a barrier that wasn't calculated."], "on_the_method": {"known_error": "This sort of defect wasn't checked systematically, but donors' levels deeper than 0.1 eV were 0.3 eV from measured ones on average, and anion vacancies' 0.5 eV."}}, "run_times": {"this_property": ["Our DFT code, r²SCAN single point (24 atoms, 24 k-points): 21 s on 4 vCPUs (Intel Xeon).", "Our DFT code, HSE06 single point (24 atoms, 16 k-points): 82 s on 16 vCPUs (Intel Xeon).", "Our DFT code, r²SCAN single point with band energies (24 atoms, 54 k-points, bands at 4 k-points): 32 s on 4 vCPUs (Intel Xeon).", "Our DFT code, r²SCAN DFPT Γ-point phonons, permittivity and Born charges with their ground state (24 atoms, 24 k-points, further k-points of its own for the field's response): 59 s on 16 vCPUs (AMD EPYC).", "pydefect, finite-size charge corrections, 78 runs: 1 to 5 s each on 4 vCPUs, summing to 2.7 min.", "Its runs, timed or not, include those on the perfect crystal, and the semilocal search for the defect's structures."]}}